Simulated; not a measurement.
{"formula": "BiSbAs2", "space_group": "R3m", "property": "relaxed structure and formation energy", "method": {"name": "r²SCAN+rVV10", "program": "dft", "known_error": "On layered crystals in our tests, it missed measured formation enthalpies by 0.08 eV per atom and volumes by 1.9% on average. Its competing phases and elements may have used any of our builds. Put on one zero, their energies agreed within 0.13 meV per atom in nine of ten, but about one magnetic run in fifty ended in another state."}, "notes": ["A learned potential took the relaxation's first steps, and DFT finished it. No distortion of lower symmetry was looked for, except any that an order of spins or orbitals brings, so the crystal may be unstable against one.", "The values with spin–orbit coupling rest on a further run, with no atom moved. All the others leave it out. In our tests on four compounds of Pb, formation energies lay 0.12 eV per atom below measured enthalpies on average without the coupling, and 0.03 below with it.", "The hull is built from a list of measured and predicted phases of these elements, in the same method. Most of those were relaxed by a learned potential and then loosely by DFT, which in a few left the potential's cell as it was.", "Without spin–orbit coupling, which lowers free atoms of Tl, Pb, Bi and Po, the cohesive energy is too high.", "The states at the Fermi level are averaged over about 0.1 eV.", "A label such as As1 counts that element's sites, in the structure's order."], "values": {"formation_energy_eV_per_atom": 0.01, "energy_above_hull_meV_per_atom": 38, "cohesive_energy_eV_per_atom": 2.86, "band_gap_eV": 0.0, "states_at_fermi_level_per_eV_per_atom": 0.16, "unenhanced_sommerfeld_coefficient_mJ_per_K2_per_mol_of_atoms": 0.37, "density_g_per_cm3": 7.09, "volume_Å3_per_atom": 28.15, "magnetic_order": "none", "formation_energy_with_spin_orbit_eV_per_atom": 0.033, "band_gap_with_spin_orbit_eV": 0.0, "states_at_fermi_level_with_spin_orbit_per_eV_per_atom": 0.15, "dimensions_of_bonding": 2, "is_polar": true, "nearest_neighbours_Å": {"Sb–As": 2.72, "Bi–As": 2.78}, "neighbours": {"Bi": "3 As at 2.78 Å [BiAs₃ trigonal pyramid]", "Sb": "6 As (3 at 2.72 and 3 at 3.21 Å)", "As1": "3 Bi at 2.78 Å and 3 Sb at 3.21 Å", "As2": "3 Sb at 2.72 Å"}, "lowest_mixture_of_other_formulas": [{"formula": "BiAs", "space_group": "R3m", "share_of_atoms": 0.5, "formation_energy_eV_per_atom": -0.046, "structure_is_by_analogy": true}, {"formula": "SbAs", "space_group": "R3m", "share_of_atoms": 0.5, "formation_energy_eV_per_atom": -0.011, "structure_is_from": "the Materials Project"}], "energy_above_that_mixture_meV_per_atom": 38}, "structure": {"cell": {"a": 4.019, "c": 24.152}, "sites": [["Bi", "3a", 0, 0, 0], ["Sb", "3a", 0, 0, 0.178], ["As", "3a", 0, 0, 0.6035], ["As", "3a", 0, 0, 0.7862]], "relaxed_in": "r²SCAN+rVV10", "before_relaxation": {"source": "a calculated one from the Alexandria database", "space_group": "R3m", "cell": {"a": 4.081, "c": 24.227}, "sites": [["Bi", "3a", 0, 0, 0], ["Sb", "3a", 0, 0, 0.1776], ["As", "3a", 0, 0, 0.603], ["As", "3a", 0, 0, 0.7852]]}}, "notes_on_the_results": {"notes": ["Through its 3 As, Bi shares edges with 3 Sb, and corners with 6 Bi (Bi–As–Bi 93°) and 3 Sb. Through its 6 As, Sb shares edges with 3 Bi and 6 Sb, and corners with 3 Bi.", "The strongest bonds, judged by their lengths, form layers, and the shortest contact between those is Bi–As at 3.70 Å.", "The formation energy is relative to rhombohedral Bi, rhombohedral Sb and grey As.", "Another structure of this formula, one from Alexandria in space group Pm, lies 33 meV per atom below the crystal. That structure has a formation energy of −0.023 eV per atom and 26.9 Å³ per atom, and is listed with 4 atoms in its primitive cell. On its own mesh of k-points, that structure's gap is 0.2 eV in r²SCAN+rVV10 (a full calculation, which looks between those k-points, may find it up to 1 eV narrower, or closed).", "No moments survive from a start with parallel spins.", "It has no gap, as the valence and conduction bands overlap, by at least 0.55 eV.", "With spin–orbit coupling it has no gap, as the valence and conduction bands overlap by at least 0.50 eV. Without it there is none, as they overlap by at least 0.55 eV. The two overlaps come from different k-points, so a change in them needn't all be the coupling's."]}, "run_times": {"relaxation_and_ground_state": ["The learned potential PET-MAD, first guess at the structure, which DFT may not use (4 atoms): 11 s on 4 vCPUs (AMD EPYC).", "r²SCAN+rVV10 single point, 3 runs (4 atoms): from 5 s (338 k-points, light settings) to 9 s (100 k-points, spin-polarised) on 4 vCPUs, summing to 21 s.", "r²SCAN+rVV10 relaxation (4 atoms, 392 k-points, 8 steps): 30 s on 4 vCPUs (Intel Xeon).", "r²SCAN+rVV10 relaxation (4 atoms, 2,646 k-points, 6 steps): 16 s on 16 vCPUs (AMD EPYC).", "r²SCAN+rVV10 single point with band energies, 3 runs (4 atoms, 400 k-points): from 7 s (bands at 31 k-points) to 33 s (bands at 213 k-points) on 4 vCPUs, summing to 48 s.", "r²SCAN+rVV10 single point with band energies (4 atoms, 400 k-points, bands at 741 k-points): 8 s on 16 vCPUs (AMD EPYC).", "r²SCAN+rVV10 single point with density of states (4 atoms, 1,372 k-points): 34 s on 4 vCPUs (Intel Xeon).", "r²SCAN+rVV10+SOC single point with density of states (4 atoms, 1,372 k-points): 16 s on 16 vCPUs (AMD EPYC).", "r²SCAN+rVV10+SOC single point with band energies (4 atoms, 1,372 k-points, bands at 12 k-points): 12 s on 16 vCPUs (AMD EPYC).", "Together these used 23 vCPU-minutes."]}}